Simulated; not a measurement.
{"material": "amorphous As₂₈S₅₁Se₂₁", "nominal_atomic_percent": {"As": 28.0, "S": 51.0, "Se": 21.0}, "how_its_cells_were_made": "A learned potential (a NEP) cooled 6 melts of about 100 atoms (starting temperature 1200 K) at 0.7 K/ps, under 0.3 GPa, and another, PET-MAD, annealed them. VASP, in r²SCAN+rVV10 without spin, then relaxed each glass's atoms and volume at 0 K. The melts were cooled under a load, which was chosen to bring six trial glasses near their measured densities. So fast a quench leaves more disorder than a real glass has, and the composition may really crystallise or unmix.", "cell": "Number 5 of 6. One cell's values scatter about the glass's.", "atoms_in_the_cell": {"As": 28, "S": 51, "Se": 21}, "structure": {"method": "A learned potential's quench, last relaxed in r²SCAN+rVV10 by our DFT code.", "cubic_cell_side_angstrom": 14.023, "positions_angstrom": {"As": [[0.38, 12.99, 2.11], [12.2, 7.76, 7.26], [6.17, 10.07, 4.42], [13.59, 3.78, 10.64], [13.61, 8.43, 0.65], [0.5, 11.42, 5.01], [13.85, 1.32, 8.11], [1.58, 2.97, 1.69], [11.94, 10.7, 2.64], [10.61, 7.02, 1.66], [7.55, 1.8, 9.13], [2.56, 5.37, 9.47], [5.14, 13.24, 8.55], [13.09, 7.8, 4.21], [9.1, 3.51, 5.01], [6.89, 11.05, 10.91], [5.81, 6.79, 6.56], [5.73, 5.0, 13.51], [8.93, 7.99, 11.45], [12.75, 2.47, 0.23], [8.15, 0.08, 11.97], [1.59, 4.87, 6.24], [11.59, 11.48, 10.21], [9.29, 4.49, 0.15], [4.52, 1.27, 6.36], [4.69, 9.87, 7.56], [9.38, 4.61, 10.31], [11.65, 0.07, 11.83]], "S": [[7.64, 1.22, 1.46], [7.8, 6.21, 10.68], [1.33, 5.87, 2.88], [2.62, 9.76, 10.17], [11.82, 11.89, 12.42], [5.32, 7.88, 8.48], [0.44, 3.95, 13.98], [6.68, 4.76, 7.35], [7.54, 9.7, 6.22], [3.99, 12.54, 4.32], [11.02, 4.77, 1.61], [12.28, 2.38, 9.41], [0.37, 13.57, 4.3], [2.2, 9.14, 13.37], [7.14, 2.44, 4.72], [12.29, 10.92, 4.88], [13.52, 0.83, 12.89], [8.33, 11.86, 12.43], [7.86, 3.08, 11.0], [4.2, 9.36, 5.41], [6.35, 13.96, 6.76], [11.63, 7.83, 13.81], [13.63, 12.12, 9.42], [2.45, 9.93, 8.15], [3.35, 2.43, 12.77], [5.88, 8.52, 1.35], [3.14, 11.71, 10.82], [10.93, 0.35, 5.42], [6.15, 12.19, 1.5], [13.55, 5.59, 3.8], [9.52, 12.89, 5.69], [7.94, 7.69, 6.22], [6.86, 8.96, 11.74], [3.21, 13.74, 7.44], [12.91, 5.83, 9.84], [1.55, 3.33, 9.59], [8.67, 4.81, 6.94], [13.4, 2.38, 6.16], [4.56, 4.92, 10.41], [12.23, 5.59, 7.89], [6.21, 0.03, 0.62], [12.13, 12.76, 1.78], [4.32, 6.12, 12.1], [3.51, 4.82, 7.47], [5.34, 2.8, 13.07], [0.18, 8.08, 6.15], [8.62, 6.63, 0.63], [9.99, 0.75, 13.18], [13.66, 1.9, 2.29], [8.79, 13.99, 9.78], [9.9, 8.66, 9.48]], "Se": [[11.0, 7.15, 5.25], [1.05, 10.69, 2.76], [6.73, 2.91, 2.59], [0.25, 10.31, 13.2], [11.87, 9.11, 10.41], [6.82, 8.03, 3.29], [1.45, 2.59, 5.4], [5.34, 1.24, 9.93], [4.11, 0.73, 4.05], [4.05, 11.87, 2.23], [10.76, 4.83, 12.27], [8.69, 12.59, 3.68], [9.55, 10.54, 2.92], [10.09, 2.02, 6.62], [4.47, 5.22, 1.53], [2.6, 1.14, 0.36], [4.83, 11.53, 12.21], [3.92, 7.51, 1.28], [2.9, 5.93, 4.54], [12.76, 13.19, 7.64], [1.17, 7.14, 13.29]]}}, "density": {"method": "The volume that VASP's r²SCAN+rVV10 gave after the learned potential's quench.", "known_error": "It was about 4% under the measured density in 32 chalcogenide glasses and films.", "g_per_cm3": 3.25}, "thermal_conductivity": {"method": "Calculated by the harmonic theory of Allen and Feldman, in r²SCAN+rVV10 without spin, by our plane-wave PAW DFT code. That relaxed the cell's atoms again at its volume, to 0.003 eV/Å, and found its force constants by perturbation theory, at 300 eV and Γ. They were interpolated to 4×4×4 wavevectors, with the long-ranged forces of the Born charges. A mode's diffusivity sums its couplings to the others by the heat flux, and we gave that sum's delta function a Gaussian's standard deviation of 0.51 meV, which is four spacings of the lower half of the modes. The modes have Bose–Einstein statistics, and the structure is frozen at every temperature. Anharmonicity, the long free paths of sound waves, any electrons' heat and a film's interfaces are left out.", "known_error": "It usually reads low, and it failed its check on changes. For about 35 chalcogenide glasses and films at room temperature, it gave a median of about 0.75 of the measured value, and 0.6 to 1.15 for eight in ten. Most bulk selenides read about 0.7, as did Ge₂Sb₂Te₅, the best-measured film, while one laboratory's films and two Te-rich glasses mostly read high. It followed the changes among bulk Ge–Ga–Se glasses, but among like tellurides it did worse than assuming none. Other temperatures are unchecked, and many such glasses soften or crystallise below 600 K.", "at_300_k_w_per_m_k": 0.152, "along_x_y_and_z_at_300_k_w_per_m_k": [0.148, 0.165, 0.142], "by_temperature_w_per_m_k": {"100 K": 0.134, "150 K": 0.143, "200 K": 0.148, "250 K": 0.15, "300 K": 0.152, "400 K": 0.153, "500 K": 0.154, "600 K": 0.154}}, "dielectric_response": {"method": "Perturbation theory in r²SCAN+rVV10 by our DFT code, on one shifted k-point, with the ions' part from the harmonic modes at Γ. One soft mode can dominate that part in a cell.", "known_error": "These weren't checked against measurements, and defect levels in a quenched cell's gap can inflate them. In 99 chalcogenide cells the electronic constant was a median 6% above that of a method in VASP, and the static one 9%.", "electronic_dielectric_constant": 6.22, "static_dielectric_constant": 8.11, "mean_born_charges_e": {"As": 1.82, "S": -0.84, "Se": -0.38}}, "run_times": ["r²SCAN+rVV10 relaxation, perturbation theory with a field and Allen–Feldman sums in our DFT code (100 atoms): 557 s on 16 vCPUs (AMD EPYC)."]}